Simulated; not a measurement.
{"formula": "Pb2Ir2O7", "space_group": "Fd-3m", "property": "spin–orbit splittings at the band edges", "method": {"name": "r²SCAN with spin–orbit coupling", "program": "dft", "known_error": "In our tests on 11 semiconductors with no atom heavier than tellurium, r²SCAN's split-off energies were typically 5% under the measured ones (in Carrier and Wei, arXiv:cond-mat/0403409), while its gaps are usually too narrow, and its spin splittings have had only one test against measurement (Sakano et al., arXiv:1205.3005)."}, "notes": ["The bands, and so the gap, were made self-consistent with spin–orbit coupling, with no atom moved.", "The crystal has an inversion, which with time reversal keeps every level twofold, so no band's spins are split.", "Coordinates of k are in the reciprocal axes of the conventional cell."], "caution": "The crystal's structure or ground state is in some doubt; see the notes after the results.", "structure": {"origin_choice": 2, "cell": {"a": 10.273}, "sites": [["Pb", "16c", 0, 0, 0], ["Ir", "16d", 0.5, 0.5, 0.5], ["O", "8a", 0.125, 0.125, 0.125], ["O", "48f", 0.4207, 0.125, 0.125]], "relaxed_in": "r²SCAN", "starting_structure": "a calculated one from the Alexandria database"}, "values": {"r²SCAN_gap_without_the_coupling_eV": 0.22, "r²SCAN_gap_with_the_coupling_eV": 0.25, "valence_top_at": "near k = (0.88, 0, 0)", "conduction_bottom_at": "Γ", "valence_spin_splitting_meV": 0, "valence_spin_splitting_coefficient_α_eV_Å": 0, "conduction_spin_splitting_meV": 0, "conduction_spin_splitting_coefficient_α_eV_Å": 0}, "ground_state": {"method": "r²SCAN", "program": "dft", "energy_above_hull_meV_per_atom": 0, "magnetic_order": "none"}, "notes_on_the_results": {"notes": ["Without the coupling, neither edge is a threefold level that lies clear of the other bands, so no split-off energy is given.", "The remaining notes are on the crystal's structure and ground state.", "In r²SCAN, a gap as narrow as this crystal's is often half the real one, or less."]}, "run_times": {"this_property": ["r²SCAN+SOC single point with band energies (22 atoms, 4×4×4 k-mesh, with a search for the band edges over many further k-points): 14 s on 16 vCPUs (Intel Xeon)."]}}